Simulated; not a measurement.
{"formula": "NdCoH6", "space_group": "R-3m", "property": "relaxed structure and formation energy", "method": {"name": "r²SCAN", "program": "our DFT code", "known_error": "On compounds of trivalent lanthanides with 4f in the core in our tests, it missed measured volumes by 1.5% and five formation enthalpies by 0.1 eV per atom on average. Its competing phases and elements may have used any of our builds. Put on one zero, their energies agreed within 0.13 meV per atom in nine of ten, but about one magnetic run in fifty ended in another state."}, "notes": ["A learned potential took the relaxation's first steps, and DFT finished it. No distortion of lower symmetry was looked for, except any that an order of spins or orbitals brings, so the crystal may be unstable against one.", "The hull is built from a list of measured and predicted phases of these elements, in the same method. Most of those were relaxed by a learned potential and then loosely by DFT, which in a few left the potential's cell as it was.", "The formation energy leaves out zero-point energy, which matters with so much hydrogen.", "Our list of phases has no other structure of this formula, so none was compared.", "Nd is calculated as trivalent, with its 4f electrons held in the core, so their moment and levels are left out. Its PAW file is pslibrary's, regenerated with an added f projector that was set by agreement with VASP.", "Holding 4f in the core leaves false steps in formation energy from one lanthanide to the next. The energy above the hull mostly cancels these steps. A frozen 4f shell overstates the lanthanides' contraction. In our r²SCAN tests against measured cells, insulators' volumes were typically 2% too large with Pr or Nd and 1 to 2% too small with Dy to Tm, against 0.5% too large with Y, La or Lu.", "The gap in r²SCAN is usually too narrow, but the 4f levels that are left out, above all Pr's and Tb's, can really lie inside a wide gap, and make the real one narrower still."], "structure": {"cell": {"a": 4.439, "c": 11.259}, "sites": [["Nd", "3a", 0, 0, 0], ["Co", "3b", 0, 0, 0.5], ["H", "18h", 0.1688, 0.8312, 0.2399]], "relaxed_in": "r²SCAN", "before_relaxation": {"source": "a calculated one from the Alexandria database", "space_group": "R-3m", "cell": {"a": 4.435, "c": 11.083}, "sites": [["Nd", "3a", 0, 0, 0], ["Co", "3b", 0, 0, 0.5], ["H", "18h", 0.1651, 0.8349, 0.24]]}}, "values": {"formation_energy_eV_per_atom": -0.424, "energy_above_hull_meV_per_atom": 0, "band_gap_eV": 2.04, "gap_is_direct": false, "least_direct_gap_eV": 2.21, "density_g_per_cm3": 5.43, "volume_Å3_per_atom": 8.0, "magnetic_order_without_4f_moments": "none", "dimensions_of_bonding": 3, "is_polar": false, "nearest_neighbours_Å": {"Co–H": 1.51, "Nd–H": 2.46}, "neighbours": {"Nd": "12 H at 2.46 Å and 6 Co at 3.18 Å", "Co": "6 H at 1.51 Å and 6 Nd at 3.18 Å [CoH₆ octahedron, angles 87 to 93°]", "H": "1 Co at 1.51 Å and 2 Nd at 2.46 Å"}, "lowest_mixture_of_other_formulas": [{"formula": "NdCoH4", "space_group": "Cmcm", "share_of_atoms": 0.75, "formation_energy_eV_per_atom": -0.523, "structure_is_from": "Alexandria"}, {"formula": "H2", "share_of_atoms": 0.25}], "energy_above_that_mixture_meV_per_atom": -32}, "notes_on_the_results": {"notes": ["Through its 12 H, Nd shares edges with 6 Nd and 6 Co. Through its 6 H, Co shares edges with 6 Nd.", "The formation energy is relative to double hcp Nd, ferromagnetic fcc Co (lower in r²SCAN than its usual form) and H₂ molecules.", "The relaxed crystal is itself among the listed phases, one from Alexandria.", "No moments survive from a start with parallel spins.", "The band gap is indirect, from a point near k = (0, 0.23, 0.83) to the zone-boundary point k = (0, 0.5, 1). The least direct gap lies at a point near k = (0, 0.44, 0.89). Here k is in the reciprocal axes of the conventional cell."]}, "run_times": {"relaxation_and_ground_state": ["The learned potential PET-OMat, first guess at the structure, which DFT may not use (8 atoms): 6 s on 4 vCPUs (AMD EPYC).", "Our DFT code, r²SCAN single point, 2 runs (8 atoms): 6 s (5×5×5 k-mesh, spin-polarised) and 11 s (9×9×9 k-mesh) on 4 vCPUs (Intel Xeon).", "Our DFT code, r²SCAN relaxation (8 atoms, 5×5×5 k-mesh, 7 steps): 12 s on 4 vCPUs (Intel Xeon).", "Our DFT code, r²SCAN single point with band energies, 2 runs (8 atoms, 5×5×5 k-mesh): 9 s (bands at 113 k-points) and 9 s (bands at 18 k-points) on 4 vCPUs (Intel Xeon).", "Together these used 3.5 vCPU-minutes."]}}